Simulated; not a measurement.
{"formula": "Ni2GaO2(BO3)", "space_group": "Pbam", "property": "electronic permittivity and Born charges", "method": {"name": "HSE06 perturbation theory, with the ions held, on the structure from r²SCAN+U (U = 2.4 eV on Ni), in its magnetic order", "program": "dft", "known_error": "In our tests of HSE06 on 15 magnetic insulators, beside four in which it gave no value or didn't finish, the electronic permittivity was typically 6% from the measured one, and no crystal's mean error was much over 10%, except in two compounds of Eu, whose values were 20 and 51% too high."}, "notes": ["The indices and the reflectance, at normal incidence, hold well below the gap and above the vibrations, and the polarisability is by Clausius and Mossotti's relation. A single permittivity is a mean over directions, and the single index and the reflectance follow from the mean electronic permittivity. The principal indices are listed lowest first, and the birefringence is their spread.", "Tensors have x along a and y in the plane of a and b, and a Born tensor is that of the atom at its site's listed position, with a row for each direction of the field. An element's sites are numbered in the structure's order.", "The structure's stability wasn't tested in HSE06.", "The remaining notes are on the crystal's structure and ground state.", "In our tests on oxides of divalent Mn or Ni, the gap in r²SCAN with a U was mostly too narrow, by up to 1.8 eV.", "r²SCAN+U can choose the wrong magnetic order, or give one to a crystal that really has none."], "caution": "Some of these results are doubtful; see the notes after them.", "values": {"electronic_permittivity": 3.79, "refractive_index": 1.95, "principal_refractive_indices": [1.909, 1.952, 1.983], "birefringence": 0.074, "reflectance_below_the_gap": 0.103, "electronic_polarisability_Å3_per_formula_unit": 9.61, "electronic_permittivity_tensor": [[3.93, 0, 0], [0, 3.81, 0], [0, 0, 3.64]], "born_charges_e": [{"site": "Ni1", "mean": 2.07, "tensor": [[2.32, -0.21, 0], [-0.05, 1.9, 0], [0, 0, 1.99]]}, {"site": "Ni2", "mean": 2.11, "tensor": [[1.92, 0.01, 0], [-0.06, 2.22, 0], [0, 0, 2.19]]}, {"site": "Ni3", "mean": 2.09, "tensor": [[2.18, 0.05, 0], [0.06, 2.09, 0], [0, 0, 2.0]]}, {"site": "Ga", "mean": 3.31, "tensor": [[3.32, -0.1, 0], [-0.22, 3.07, 0], [0, 0, 3.52]]}, {"site": "B", "mean": 2.35, "tensor": [[3.16, -0.05, 0], [0.05, 3.13, 0], [0, 0, 0.75]]}, {"site": "O1", "mean": -1.93, "tensor": [[-1.96, -0.11, 0], [-0.14, -1.98, 0], [0, 0, -1.86]]}, {"site": "O2", "mean": -2.11, "tensor": [[-2.12, 0.2, 0], [0.22, -1.74, 0], [0, 0, -2.45]]}, {"site": "O3", "mean": -1.87, "tensor": [[-2.76, 0.01, 0], [0.03, -1.58, 0], [0, 0, -1.28]]}, {"site": "O4", "mean": -1.96, "tensor": [[-1.97, -0.46, 0], [-0.53, -2.53, 0], [0, 0, -1.38]]}, {"site": "O5", "mean": -1.97, "tensor": [[-1.97, 0.59, 0], [0.45, -2.53, 0], [0, 0, -1.41]]}]}, "structure": {"cell": {"a": 9.255, "b": 12.168, "c": 2.964}, "sites": [["Ni", "2a", 0, 0, 0], ["Ni", "2d", 0, 0.5, 0.5], ["Ni", "4g", 0.0012, 0.2816, 0], ["Ga", "4h", 0.2385, 0.8841, 0.5], ["B", "4h", 0.2288, 0.1389, 0.5], ["O", "4g", 0.11, 0.8567, 0], ["O", "4g", 0.1205, 0.4215, 0], ["O", "4h", 0.1231, 0.6403, 0.5], ["O", "4h", 0.1523, 0.0411, 0.5], ["O", "4h", 0.1543, 0.2376, 0.5]], "relaxed_in": "r²SCAN+U (U = 2.4 eV on Ni)", "starting_structure": "a measured one from the Crystallography Open Database"}, "ground_state": {"method": "r²SCAN+U", "program": "dft", "energy_above_hull_meV_per_atom": 0, "magnetic_order": "antiferromagnetic"}, "notes_on_the_results": {"notes": ["The field's k-mesh was a little too coarse. So HSE06's response is corrected by half of the change that PBEsol+U shows from that mesh to a converged one, since HSE06's electronic permittivity changed by about that share in our tests. Uncorrected, the mean electronic permittivity is 3.77."]}, "run_times": {"this_property": ["HSE06 single point (36 atoms, 8 k-points, spin-polarised): 36 s on 16 vCPUs (AMD EPYC).", "HSE06 DFPT permittivity and Born charges with their ground state (36 atoms, 8 k-points, spin-polarised): 38 min on 16 vCPUs (AMD EPYC).", "PBEsol+U single point (36 atoms, 28 k-points, spin-polarised): 29 s on 4 vCPUs (AMD EPYC).", "PBEsol+U single point (36 atoms, 108 k-points, spin-polarised): 26 s on 16 vCPUs (AMD EPYC).", "PBEsol+U single point with band energies, 2 runs (36 atoms, 108 k-points, spin-polarised): 33 s (bands at 41 k-points) and 43 s (bands at 86 k-points) on 16 vCPUs (AMD EPYC).", "PBEsol+U DFPT permittivity and Born charges with their ground state, 2 runs (36 atoms, spin-polarised): 2.8 min (8 k-points) and 11 min (28 k-points, 112-point k-mesh for the field's response in a reduced basis) on 16 vCPUs (AMD EPYC).", "Together these used 14 vCPU-hours."]}}